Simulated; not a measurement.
{"material": "amorphous Ge₅₄Ti₄₀Hf₆ oxide", "family": "optical oxide films and glasses", "design": {"base": "Ge", "second": "Ti", "second_percent": 40, "third": "Hf", "third_percent": 6, "fourth": null, "fourth_percent": 0}, "nominal_atomic_percent": {"Ge": 18.0, "Hf": 2.0, "O": 66.67, "Ti": 13.33}, "method": "One cell of this glass, which learned potentials quenched from the melt and DFT then relaxed. One cell's values scatter about the glass's. Springs kept the hot anions from pairing. So fast a quench leaves more disorder than a real glass has, and the composition may really crystallise or unmix. VASP then calculated the cells in r²SCAN+rVV10 at one k-point, without spin. A cell counts as relaxed if no force is over 0.15 eV/Å. A learned potential proposes how the ions follow a strain or a field, and directions in which it slides are pinned. That can leave one cell's modulus a fifth too high. The moduli are Voigt's averages, an upper bound. Neighbours are counted within 1.32 times the cation's usual distance to its three nearest anions, and their means are over the cations. The mean bond length averages each kind of bond's median. The formation energy is from the elements' crystals and molecules, whose runs had their own cutoff and k-meshes, with no correction. The electrons' responses are plain r²SCAN's. The spectrum is of independent electrons on a finer mesh, with the empty bands raised by HSE06's shift. Tauc's line is fitted where α is 30,000 to 200,000 per cm, and no gap is given where it ends well below the cells' lowest transitions. The index is at 633 nm, from ε∞ in a finite field, with that spectrum's dispersion.", "check_against_measurements": {"summary": "Against measurements on dense films and bulk glasses of oxides and oxynitrides, this method's mean error, and its root-mean-square error in a change, were: density 1% low and 5% (45 cases); Young's modulus 18% low and 21% (29 cases); index 1% high and 3% (34 cases); dielectric constant κ 3% low and 37% (76 cases); Tauc gap 13% low and 23% (31 cases, and 1 with no value). Over amorphous materials of all sorts, they were 1% high and 2% for 50 bond lengths, and 1% high and 13% for 53 coordination numbers. No formation energy or thermal conductivity was compared.", "properties": {"density": {"bar": "met", "least_change_taken_as_resolved": "12%"}, "Young's modulus": {"bar": "missed, with an error in a change of 21% (23% among films), against a bar of 11% and 64% for predicting no change", "least_change_taken_as_resolved": "26%"}, "refractive index": {"bar": "missed, with an error in a change of 4.1% among films, against a bar of 3.5% and 19% for predicting no change", "least_change_taken_as_resolved": "7%"}, "dielectric constant κ": {"bar": "missed, with an error in a change of 37% (45% among films), against a bar of 15% and 90% for predicting no change", "least_change_taken_as_resolved": "57%"}, "Tauc gap": {"bar": "missed, with an error in a change of 23%, against a bar of 9% and 39% for predicting no change", "least_change_taken_as_resolved": "26%"}, "mean bond length": {"bar": "missed, with an error in a change of 2.7% among films, against a bar of 2% and 22% for predicting no change", "least_change_taken_as_resolved": "4%"}, "mean coordination number": {"bar": "missed, with an error in a change of 13% (15% among films), against a bar of 10% and 69% for predicting no change", "least_change_taken_as_resolved": "17%"}}}, "atoms_in_the_cell": {"Ge": 18, "Hf": 2, "O": 68, "Ti": 14}, "density_g_per_cm3": 4.175, "youngs_modulus_gpa": 71.631, "mean_coordination": 4.676, "mean_bond_length_angstrom": 1.855, "formation_energy_ev_per_atom": -2.464, "bulk_modulus_gpa": 47.438, "shear_modulus_gpa": 28.691, "failures": [], "structure_from_the_learned_potential": {"cubic_cell_side_angstrom": 11.138, "positions_angstrom": {"Ge": [[3.421, 4.267, 7.674], [3.841, 8.626, 4.202], [6.18, 7.697, 6.094], [1.212, 5.254, 0.865], [5.588, 7.861, 9.293], [1.355, 0.315, 1.92], [9.295, 8.515, 0.407], [4.384, 1.444, 6.247], [10.809, 5.853, 3.647], [1.863, 1.001, 10.219], [8.776, 2.994, 10.856], [4.261, 10.22, 1.704], [8.067, 10.071, 5.026], [2.294, 10.082, 6.535], [5.918, 2.888, 8.671], [8.438, 10.949, 2.212], [10.522, 0.032, 6.641], [7.684, 5.968, 10.527]], "Hf": [[7.829, 4.782, 4.734], [4.046, 7.179, 1.135]], "O": [[2.963, 10.897, 9.664], [3.079, 7.721, 2.905], [5.704, 1.613, 7.401], [6.691, 9.347, 5.784], [10.698, 7.162, 7.625], [10.395, 10.286, 8.161], [1.11, 1.793, 8.907], [0.533, 5.052, 4.974], [2.542, 8.861, 5.341], [5.091, 5.739, 1.952], [1.885, 6.877, 0.968], [8.498, 10.052, 0.715], [0.186, 4.041, 7.513], [1.057, 10.057, 2.882], [9.558, 8.696, 9.812], [10.002, 2.9, 9.691], [2.684, 2.227, 11.122], [3.779, 11.001, 6.602], [9.845, 0.797, 2.619], [8.359, 8.322, 7.481], [5.128, 4.338, 8.1], [5.794, 5.098, 4.586], [6.964, 3.526, 3.169], [6.691, 9.184, 9.499], [9.644, 3.326, 4.181], [9.728, 10.044, 5.554], [0.776, 0.196, 0.251], [7.049, 0.892, 2.462], [5.201, 8.681, 1.426], [4.983, 7.51, 4.86], [9.232, 4.877, 6.309], [0.993, 8.357, 10.108], [7.579, 4.305, 10.973], [2.424, 4.236, 9.042], [2.932, 5.237, 6.313], [9.841, 1.69, 6.613], [3.29, 2.792, 6.533], [8.189, 9.627, 3.349], [0.348, 4.873, 10.585], [0.227, 4.822, 2.303], [1.019, 2.679, 5.24], [7.756, 1.597, 11.12], [0.466, 7.394, 3.59], [9.102, 5.981, 3.709], [7.965, 0.078, 7.784], [10.749, 8.369, 1.288], [7.642, 2.881, 8.401], [3.975, 7.935, 10.038], [4.412, 10.12, 3.496], [1.837, 9.181, 7.98], [2.707, 4.419, 1.18], [7.357, 2.948, 5.627], [7.644, 0.632, 5.172], [7.464, 6.513, 6.0], [3.327, 3.811, 3.639], [5.299, 7.542, 7.61], [5.258, 0.048, 0.607], [4.913, 2.728, 1.788], [1.037, 0.079, 6.122], [8.403, 5.978, 8.931], [5.033, 1.677, 4.636], [5.344, 2.358, 10.187], [2.811, 9.351, 0.828], [9.562, 3.176, 1.291], [6.013, 6.507, 10.341], [1.112, 2.053, 2.366], [3.107, 0.592, 1.996], [8.415, 7.007, 0.583]], "Ti": [[2.239, 4.048, 5.077], [7.914, 1.704, 6.986], [1.156, 8.315, 2.234], [5.164, 4.391, 3.117], [0.573, 3.587, 9.18], [0.055, 8.593, 8.59], [9.006, 6.458, 7.327], [10.394, 2.578, 2.681], [6.744, 1.912, 4.082], [10.676, 3.499, 5.903], [3.044, 2.7, 1.678], [2.583, 9.182, 10.075], [8.278, 9.609, 8.638], [6.014, 1.646, 0.618]]}}, "structure_relaxed_by_dft": {"cubic_cell_side_angstrom": 11.083, "positions_angstrom": {"Ge": [[3.432, 4.306, 7.625], [3.842, 8.576, 4.147], [6.159, 7.666, 6.058], [1.231, 5.226, 0.845], [5.535, 7.788, 9.253], [1.339, 0.321, 1.887], [9.232, 8.449, 0.422], [4.356, 1.45, 6.241], [10.767, 5.846, 3.626], [1.8, 0.999, 10.146], [8.763, 2.944, 10.788], [4.243, 10.144, 1.624], [8.047, 10.024, 5.014], [2.3, 10.023, 6.499], [5.896, 2.915, 8.662], [8.403, 10.903, 2.183], [10.491, 0.052, 6.65], [7.615, 5.906, 10.52]], "Hf": [[7.782, 4.76, 4.711], [4.027, 7.06, 1.09]], "O": [[2.961, 10.861, 9.667], [3.084, 7.645, 2.862], [5.681, 1.629, 7.393], [6.643, 9.329, 5.759], [10.641, 7.082, 7.593], [10.348, 10.243, 8.168], [1.133, 1.755, 8.756], [0.516, 5.047, 4.977], [2.551, 8.8, 5.307], [5.158, 5.713, 1.97], [1.862, 6.865, 0.928], [8.445, 10.004, 0.684], [0.221, 4.037, 7.487], [1.1, 10.022, 2.888], [9.478, 8.598, 9.767], [10.015, 2.812, 9.645], [2.428, 2.354, 11.045], [3.799, 10.927, 6.588], [9.824, 0.788, 2.597], [8.3, 8.282, 7.45], [5.147, 4.375, 8.044], [5.725, 5.017, 4.63], [6.936, 3.518, 3.146], [6.626, 9.12, 9.473], [9.575, 3.304, 4.175], [9.707, 10.001, 5.555], [0.706, 0.186, 0.229], [7.018, 0.904, 2.457], [5.16, 8.593, 1.332], [5.001, 7.463, 4.785], [9.175, 4.829, 6.299], [0.944, 8.318, 10.077], [7.528, 4.231, 10.938], [2.442, 4.288, 9.007], [2.94, 5.251, 6.247], [9.795, 1.703, 6.614], [3.256, 2.795, 6.54], [8.167, 9.583, 3.33], [0.326, 4.843, 10.535], [0.286, 4.785, 2.313], [1.01, 2.668, 5.198], [7.733, 1.55, 11.055], [0.498, 7.375, 3.591], [9.054, 5.945, 3.666], [7.935, 0.07, 7.749], [10.685, 8.336, 1.306], [7.628, 2.877, 8.411], [3.905, 7.851, 9.961], [4.383, 10.078, 3.419], [1.826, 9.13, 7.949], [2.802, 4.489, 1.13], [7.321, 2.942, 5.613], [7.621, 0.646, 5.162], [7.445, 6.482, 5.956], [3.254, 3.8, 3.576], [5.265, 7.474, 7.564], [5.298, 0.025, 0.566], [4.861, 2.697, 1.783], [1.057, 0.099, 6.103], [8.318, 5.941, 8.913], [4.984, 1.7, 4.618], [5.266, 2.383, 10.161], [2.76, 9.284, 0.815], [9.54, 3.161, 1.285], [5.934, 6.442, 10.339], [1.131, 2.045, 2.39], [3.103, 0.609, 1.827], [8.365, 6.934, 0.632]], "Ti": [[2.208, 4.047, 5.042], [7.872, 1.708, 6.977], [1.176, 8.287, 2.212], [5.13, 4.366, 3.12], [0.63, 3.552, 9.145], [0.034, 8.535, 8.554], [8.949, 6.414, 7.314], [10.36, 2.575, 2.691], [6.704, 1.906, 4.071], [10.618, 3.495, 5.904], [3.006, 2.722, 1.655], [2.544, 9.127, 10.007], [8.21, 9.558, 8.622], [5.997, 1.636, 0.612]]}}, "run_times": ["melt and quench on the learned potential PET-MAD-S 1.6 (with VASP's single points, to correct its pressure), 6 runs (99 to 102 atoms): 8,041 to 10,287 s each on 4 vCPUs (AMD EPYC).", "r²SCAN+rVV10 relaxation in VASP, 6 runs (99 to 102 atoms): 763 to 4,233 s each on 16 vCPUs (AMD EPYC).", "r²SCAN response to a field in VASP, 4 runs (99 to 102 atoms): 1,202 to 3,939 s each on 16 vCPUs (AMD EPYC, Intel Xeon).", "r²SCAN response to a field in VASP (again, by damped steps, as the Born charges had missed their sum rule), 2 runs (99 to 102 atoms): 2,443 to 3,836 s each on 16 vCPUs (AMD EPYC, Intel Xeon).", "r²SCAN+rVV10 force constants in VASP, 4 runs (99 to 102 atoms): 997 to 1,540 s each on 16 vCPUs (AMD EPYC, Intel Xeon).", "r²SCAN+rVV10 elastic constants in VASP, 6 runs (99 to 102 atoms): 2,394 to 4,674 s each on 16 vCPUs (AMD EPYC, Intel Xeon).", "HSE06 levels in VASP, 4 runs (99 to 102 atoms): 327 to 402 s each on 16 vCPUs (AMD EPYC, Intel Xeon).", "r²SCAN optical spectrum in VASP, 4 runs (99 to 102 atoms): 929 to 1,216 s each on 16 vCPUs (AMD EPYC)."]}